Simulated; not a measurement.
{"series": "Binding of C₆H₅N₃, to give Fe(III) with n × benzotriazole, at a net charge of +3", "what_changes": "the number of ligands, n", "about": "These values are gathered from the members' own records, and the series may have further members that aren't given here. A pair of members is compared in the methods that have both. The methods disagree on it if two put it in opposite orders, each by more than any stated margin, and it's otherwise too close to tell if one is within that margin. Signs are counted likewise. A percentage is null where the mean size is within the margin. Agreement between methods doesn't show that they're right.", "quantities": [{"quantity": "log₁₀ K of binding, with 12 outer waters", "methods_and_checks": ["Single points in def2-TZVPD and SMD water, with any CCSD(T) in a local approximation (DLPNO) and near its basis limit, on B3LYP-D4's structures and vibrations of the lowest forms that a learned potential proposed, at 25 °C. Any CCSD(T) has ωB97M-V's outer waters. All methods share their arrangements, which scatter by about 6 kJ/mol a solute, so small differences between members may be chance. Against 553 binding constants that were measured, or follow from measured constants, ωB97M-V's values with 12 outer waters were 2.5 powers of ten off on average (50% of their mean size), with a mean error of +1.8. The other methods' average misses were: PBE0-D3(BJ) 3.3, r²SCAN-D4 2.9, CCSD(T) 2.5 (on 131). Between like-charged cases that differ only in the ion or the ligand, the 2741 changes were off by 67% of their measured mean size, and 92% of the 1754 of a power of ten or more had the right sign. Within one oxidation state, the 2708 changes were off by 67% of their measured mean size, and 92% of the 1736 of a power of ten or more had the right sign. The check of ωB97M-V, whose marks were 2 powers of ten, 50% and 85%, was missed."], "members": [{"member": "n = 1", "note": "[Fe(H₂O)₆]³⁺ + C₆H₅N₃ ⇌ [Fe(C₆H₅N₃)(H₂O)₅]³⁺ + H₂O. Its record lists a doubt.", "ωB97M-V": 0.1, "PBE0-D3(BJ)": 0.0, "r²SCAN-D4": 0.0}, {"member": "n = 2", "note": "[Fe(C₆H₅N₃)(H₂O)₅]³⁺ + C₆H₅N₃ ⇌ [Fe(C₆H₅N₃)₂(H₂O)₄]³⁺ + H₂O. Its record lists a doubt.", "ωB97M-V": 1.4, "PBE0-D3(BJ)": 1.3, "r²SCAN-D4": 0.7}], "agreement": {"margin": 0.5, "all methods": {"on_each_member's_sign": {"agree": 1, "disagree": 0, "too_close_to_tell": 1}, "on_each_pair's_order": {"agree": 1, "disagree": 0}}, "PBE0-D3(BJ) against ωB97M-V": {"on_each_member's_sign": {"agree": 1, "disagree": 0, "too_close_to_tell": 1}, "on_each_pair's_order": {"agree": 1, "disagree": 0}, "mean_difference": -0.1, "mean_absolute_difference_as_percent_of_the_mean_size": 13.3, "mean_absolute_difference_in_changes_between_members_as_percent_of_their_mean_size": 0.0}, "r²SCAN-D4 against ωB97M-V": {"on_each_member's_sign": {"agree": 1, "disagree": 0, "too_close_to_tell": 1}, "on_each_pair's_order": {"agree": 1, "disagree": 0}, "mean_difference": -0.4, "mean_absolute_difference_as_percent_of_the_mean_size": 53.3, "mean_absolute_difference_in_changes_between_members_as_percent_of_their_mean_size": 46.2}}}, {"quantity": "log₁₀ K of binding, with no outer waters", "methods_and_checks": ["Single points in def2-TZVPD and SMD water, with any CCSD(T) in a local approximation (DLPNO) and near its basis limit, on B3LYP-D4's structures and vibrations of the lowest forms that a learned potential proposed, at 25 °C. Each species' form was chosen by ωB97M-V, allowing for outer waters, and so needn't be its lowest without them, or in another method. Against 553 binding constants that were measured, or follow from measured constants, ωB97M-V's values with no outer waters were 9.3 powers of ten off on average (185% of their mean size), with a mean error of +9.3. The other methods' average misses were: PBE0-D3(BJ) 10.0, r²SCAN-D4 10.1, LC-ωPBE-D3(BJ) 10.4, CCSD(T) 9.1 (on 188). Between like-charged cases that differ only in the ion or the ligand, the 2741 changes were off by 121% of their measured mean size, and 93% of the 1754 of a power of ten or more had the right sign. Within one oxidation state, the 2708 changes were off by 120% of their measured mean size, and 93% of the 1736 of a power of ten or more had the right sign. The check of ωB97M-V, whose marks were 2 powers of ten, 50% and 85%, was missed."], "members": [{"member": "n = 1", "note": "[Fe(H₂O)₆]³⁺ + C₆H₅N₃ ⇌ [Fe(C₆H₅N₃)(H₂O)₅]³⁺ + H₂O. Its record lists a doubt.", "ωB97M-V": 0.2, "PBE0-D3(BJ)": 1.4, "r²SCAN-D4": 1.4, "LC-ωPBE-D3(BJ)": 1.6}, {"member": "n = 2", "note": "[Fe(C₆H₅N₃)(H₂O)₅]³⁺ + C₆H₅N₃ ⇌ [Fe(C₆H₅N₃)₂(H₂O)₄]³⁺ + H₂O. Its record lists a doubt.", "ωB97M-V": 1.9, "PBE0-D3(BJ)": 2.5, "r²SCAN-D4": 2.2, "LC-ωPBE-D3(BJ)": 3.3}], "agreement": {"margin": 0.5, "all methods": {"on_each_member's_sign": {"agree": 1, "disagree": 0, "too_close_to_tell": 1}, "on_each_pair's_order": {"agree": 1, "disagree": 0}}, "PBE0-D3(BJ) against ωB97M-V": {"on_each_member's_sign": {"agree": 1, "disagree": 0, "too_close_to_tell": 1}, "on_each_pair's_order": {"agree": 1, "disagree": 0}, "mean_difference": 0.9, "mean_absolute_difference_as_percent_of_the_mean_size": 85.7, "mean_absolute_difference_in_changes_between_members_as_percent_of_their_mean_size": 35.3}, "r²SCAN-D4 against ωB97M-V": {"on_each_member's_sign": {"agree": 1, "disagree": 0, "too_close_to_tell": 1}, "on_each_pair's_order": {"agree": 1, "disagree": 0}, "mean_difference": 0.75, "mean_absolute_difference_as_percent_of_the_mean_size": 71.4, "mean_absolute_difference_in_changes_between_members_as_percent_of_their_mean_size": 52.9}, "LC-ωPBE-D3(BJ) against ωB97M-V": {"on_each_member's_sign": {"agree": 1, "disagree": 0, "too_close_to_tell": 1}, "on_each_pair's_order": {"agree": 1, "disagree": 0}, "mean_difference": 1.4, "mean_absolute_difference_as_percent_of_the_mean_size": 133.3, "mean_absolute_difference_in_changes_between_members_as_percent_of_their_mean_size": 0.0}}}, {"quantity": "the product's shortest bond from the centre to that ligand, in Å", "methods_and_checks": ["B3LYP-D4 in C-PCM water, with no outer waters. Each species' form was chosen by ωB97M-V, allowing for outer waters, and so needn't be its lowest without them, or in another method."], "members": [{"member": "n = 1", "note": "In [Fe(C₆H₅N₃)(H₂O)₅]³⁺.", "B3LYP-D4": 2.064}, {"member": "n = 2", "note": "In [Fe(C₆H₅N₃)₂(H₂O)₄]³⁺.", "B3LYP-D4": 2.069}]}]}